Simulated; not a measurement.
{"formula": "Fe5Co2", "space_group": "I4/mmm", "property": "magnetocrystalline anisotropy and orbital moments", "method": {"name": "r²SCAN with spin–orbit coupling, in the projected form, by second variation, summed by tetrahedra", "program": "dft", "known_error": "On 20 ferromagnetic metals in our tests, given their measured structures and orders, it had the measured easy direction for 16 and the anisotropy constant within a factor of two for 10, but another order can reverse its sign. r²SCAN has no unique form for spins that can tilt. On 60 random magnets with small cells, in the DFT code but with smearing, older PAW data and coarser k-meshes, the spin–orbit part in its multicollinear form, which we trust less, differed from the projected form's by a median of 21%, and had the other sign for 6. In the projected form, second variation came within 10% of self-consistent runs for 56 of the 58 of those that had both."}, "notes": ["The anisotropy is for 0 K, and includes the dipolar energy. We haven't tested the orbital moments against measurements.", "An element's sites are numbered as they come in the structure.", "The remaining notes are on the crystal's structure and ground state.", "r²SCAN can give a metal moments that are too large, or that the real one lacks, and can choose the wrong order."], "caution": "Some of these results are doubtful; see the notes after them.", "structure": {"cell": {"a": 2.835, "c": 20.005}, "sites": [["Fe", "2a", 0, 0, 0], ["Fe", "4e", 0, 0, 0.1411], ["Fe", "4e", 0, 0, 0.2855], ["Co", "4e", 0, 0, 0.4296]], "relaxed_in": "r²SCAN", "starting_structure": "a calculated one from the Alexandria database"}, "values": {"anisotropy_constant_MJ_per_m3": -0.0012, "anisotropy_energy_meV_per_magnetic_atom": -0.0001, "easy_plane_at_right_angles_to": "c", "direction_is_clear_of_the_k_point_error": false, "spin_magnetisation_T": 2.5, "orbital_moments_μB": {"spins along c": {"Fe1": 0.052, "Fe2": 0.048, "Fe3": 0.05, "Co": 0.066}, "spins along a": {"Fe1": 0.052, "Fe2": 0.048, "Fe3": 0.049, "Co": 0.066}}}, "ground_state": {"method": "r²SCAN", "program": "dft", "energy_above_hull_meV_per_atom": 0, "magnetic_order": "ferromagnetic"}, "notes_on_the_results": {"notes": ["Spin–orbit coupling is added to the collinear state by second variation. In r²SCAN the spin moments within atomic spheres are Fe1 3.04, Fe2 2.93, Fe3 2.74, Co 1.91 μB. The magnetic atoms are taken to be those of Fe1, Fe2, Fe3 and Co.", "The spins come out lying in the plane at right angles to c. Along c they cost 0.0001 meV per magnetic atom more, so K = −0.0012 MJ/m³, to within about 0.0181 from the k-points and how they are summed. K is too near its error, so which direction is easier isn't settled.", "In meV per magnetic atom, the energy along a less that along c is made of −0.0002 from spin–orbit coupling in second variation with smearing, +0.0005 from removing the smearing and −0.0005 from the dipolar fields between the atoms (without a sample's shape). Half the change in each element's spin–orbit energy is Fe +0.0025, Co −0.0031. That splits what two elements cause together equally between them, and would add up to the first part if second order were exact. The shares leave out what removing the smearing adds, so they are at best a rough guide to which element causes the anisotropy.", "Orbital moments are means over a site's atoms, projected on orthogonalised (Löwdin) atomic orbitals, in second variation, and positive where parallel to the atom's spin.", "The anisotropy field 2|K|/M would be 0.0012 T, but no field, magnetic hardness or energy product is given as a value, since K's sign isn't settled.", "The elements' parts nearly cancel, so second variation may be far off a self-consistent result.", "The dipolar part is summed over the spin density of the run without spin–orbit coupling. It leaves out each atom's field on itself, taking an atom to be all the points that lie nearest to it.", "In its projected form, r²SCAN sees the spin density only along the direction that is being tested, so a tilt of the spins away from that direction has no exchange field.", "By the DFT code's own check, second variation's spin–orbit part may be off even in sign, through terms of higher order in the coupling or too coarse a k-mesh.", "The finest k-mesh has 5,400 points. The directions' energies are summed on it by tetrahedra, which have no smearing but converge more slowly with the k-mesh. The density, the spin and orbital moments and the elements' shares have a Gaussian smearing of 0.1 eV. The PAW data and the cutoff, of 561 eV, are the defaults of the DFT code."]}, "run_times": {"this_property": ["r²SCAN single point (7 atoms, 675 k-points, spin-polarised): 30 s on 4 vCPUs (Intel Xeon).", "NumPy and SciPy, dipolar sum over the spin density: 5 s on 4 vCPUs (Intel Xeon).", "r²SCAN single point with force-theorem magnetic anisotropy, continued from the converged state (7 atoms, 675 k-points, 5,400-point k-mesh for the non-self-consistent bands, spin-polarised): 5.5 min on 4 vCPUs (Intel Xeon).", "Together these used 24 vCPU-minutes."]}}